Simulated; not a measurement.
{"formula": "TaW2MnB4", "space_group": "Pmm2", "property": "Bader charges", "method": {"name": "r²SCAN, with Bader's analysis of the density", "program": "our DFT code", "known_error": "In our tests on over 100 crystals, our DFT code's and VASP's mean charges of an element differed by 0.01 e in the median, and by about 0.3 e at most, in perchlorates, where our DFT code's match a calculation with all the electrons."}, "notes": ["Sites are numbered by element in the order of the structure's list, and are given only where an element's atoms differ by 0.05 e or more.", "A Bader charge is not an oxidation state: in a salt it's usually smaller, and in an alloy it also counts how the atoms share the space.", "Our own script averages the atoms' charges, and gives any maximum of the density on a bond between two like atoms of a non-metal or metalloid to those atoms.", "Electrons between the atoms, as in an electride, count as an atom's unless the density has a maximum there.", "The values leave out spin–orbit coupling.", "The remaining notes are on the crystal's structure and ground state.", "r²SCAN can give a metal moments that are too large, or that the real one lacks, and can choose the wrong order."], "caution": "The crystal's structure or ground state is in some doubt; see the notes after the results.", "values": {"mean_charges_e": {"Ta": 1.34, "W": 0.71, "Mn": 0.75, "B": -0.88}, "charges_of_unlike_sites_e": {"W1": 0.83, "W2": 0.6, "B1": -0.87, "B2": -0.78, "B3": -0.82, "B4": -1.05}, "mean_basin_volumes_Å3": {"Ta": 11.7, "W": 13.4, "Mn": 9.3, "B": 8.4}}, "structure": {"cell": {"a": 3.076, "b": 3.188, "c": 8.315}, "sites": [["Ta", "1a", 0, 0, 0], ["W", "1b", 0, 0.5, 0.4891], ["W", "1d", 0.5, 0.5, 0.7832], ["Mn", "1c", 0.5, 0, 0.2819], ["B", "1a", 0, 0, 0.6968], ["B", "1b", 0, 0.5, 0.2135], ["B", "1c", 0.5, 0, 0.5683], ["B", "1d", 0.5, 0.5, 0.0911]], "relaxed_in": "r²SCAN", "starting_structure": "a calculated one, made by putting other elements into a structure from the Materials Project or the Crystallography Open Database and relaxing it with the learned potential PET-OMat"}, "ground_state": {"method": "r²SCAN", "program": "our DFT code", "energy_above_hull_meV_per_atom": 27, "magnetic_order": "ferromagnetic", "kind_of_order_is_decided_in_this_method": false}, "notes_on_the_results": {"notes": ["The remaining notes are on the crystal's structure and ground state.", "The magnetic order is undecided, since the lowest states are too close to rank with confidence."]}, "run_times": {"this_property": ["Our DFT code, r²SCAN single point with Bader charges (8 atoms, 1,056 k-points, spin-polarised): 38 s on 16 vCPUs (AMD EPYC)."]}}